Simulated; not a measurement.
{"formula": "HfZr3O8", "space_group": "P1", "property": "shifts of the vibrations at Γ with pressure", "method": {"name": "harmonic modes at Γ, from force constants by perturbation theory in r²SCAN, in cells with 2% less and more volume, with the shape and atoms relaxed", "program": "The DFT code, with our own scripts for the modes and their slopes", "known_error": "In our tests on 14 insulators without moments, half of 62 measured slopes, all under 10 cm⁻¹ per GPa, were met within 0.4, and nine in ten within 1.1."}, "notes": ["A Grüneisen parameter is −d ln ν/d ln V, and a slope is that times the frequency over the bulk modulus, both at zero pressure and 0 K.", "In our tests, two codes' Grüneisen parameters differed by up to 0.15 for lines above 170 cm⁻¹, and mostly by up to 0.4 for those from 90 to 150, and none under 90 was compared. For a line near 90 cm⁻¹ that pressure softens fast, they were −5.9 and −4.4.", "Polar modes are taken at their transverse frequencies.", "The cell's angles change too, so the axes' changes needn't add up to the volume's.", "The values leave out spin–orbit coupling.", "The remaining notes are on the crystal's structure and ground state.", "The gap in r²SCAN is typically 20 to 30% too narrow, by our tests."], "structure": {"cell": {"a": 5.062, "b": 5.088, "c": 5.276, "alpha": 89.92, "beta": 89.98, "gamma": 89.85}, "sites": [["Hf", "1a", 0, 0, 0], ["Zr", "1a", 0.0015, 0.4996, 0.5627], ["Zr", "1a", 0.534, 0.9992, 0.501], ["Zr", "1a", 0.5339, 0.4999, 0.0624], ["O", "1a", 0.1996, 0.8585, 0.6688], ["O", "1a", 0.2, 0.3551, 0.8999], ["O", "1a", 0.3337, 0.8597, 0.1672], ["O", "1a", 0.3392, 0.361, 0.4006], ["O", "1a", 0.732, 0.7508, 0.8025], ["O", "1a", 0.7329, 0.2495, 0.7626], ["O", "1a", 0.8059, 0.7519, 0.3005], ["O", "1a", 0.807, 0.2502, 0.261]], "relaxed_in": "r²SCAN", "starting_structure": "an ordered model of a disordered alloy, made by putting other elements into a structure from the Materials Project or the Crystallography Open Database and relaxing it with the learned potential PET-OMat"}, "values": {"highest_mode_slope_cm-1_per_GPa": 3.2, "highest_mode_gruneisen_parameter": 0.92, "least_gruneisen_parameter_of_modes_from_50_cm-1": 0.7, "modes": [{"frequency_cm-1": 124, "symmetry": "A", "allowed_in": "Raman and infrared", "gruneisen_parameter": 2.1, "slope_cm-1_per_GPa": 1.2, "kinetic_energy_and_motion": "O 68%, Zr 21%"}, {"frequency_cm-1": 145, "symmetry": "A", "allowed_in": "Raman and infrared", "gruneisen_parameter": 2.5, "slope_cm-1_per_GPa": 1.8, "kinetic_energy_and_motion": "Hf 53%, Zr 42%"}, {"frequency_cm-1": 159, "symmetry": "A", "allowed_in": "Raman and infrared", "gruneisen_parameter": 2.6, "slope_cm-1_per_GPa": 1.9, "kinetic_energy_and_motion": "Zr 49%, Hf 40%"}, {"frequency_cm-1": 163, "symmetry": "A", "allowed_in": "Raman and infrared", "gruneisen_parameter": 1.9, "slope_cm-1_per_GPa": 1.5, "kinetic_energy_and_motion": "Zr 56%, Hf 40%"}, {"frequency_cm-1": 175, "symmetry": "A", "allowed_in": "Raman and infrared", "gruneisen_parameter": 1.27, "slope_cm-1_per_GPa": 1.1, "kinetic_energy_and_motion": "Zr 72%, O 15%"}, {"frequency_cm-1": 184, "symmetry": "A", "allowed_in": "Raman and infrared", "gruneisen_parameter": 2.37, "slope_cm-1_per_GPa": 2.1, "kinetic_energy_and_motion": "Zr 84%"}, {"frequency_cm-1": 191, "symmetry": "A", "allowed_in": "Raman and infrared", "gruneisen_parameter": 1.73, "slope_cm-1_per_GPa": 1.6, "kinetic_energy_and_motion": "Zr 83%, O 16%"}, {"frequency_cm-1": 228, "symmetry": "A", "allowed_in": "Raman and infrared", "gruneisen_parameter": 3.07, "slope_cm-1_per_GPa": 3.4, "kinetic_energy_and_motion": "O 73%, Zr 23%"}, {"frequency_cm-1": 254, "symmetry": "A", "allowed_in": "Raman and infrared", "gruneisen_parameter": 2.61, "slope_cm-1_per_GPa": 3.2, "kinetic_energy_and_motion": "O 80%, Zr 18%"}, {"frequency_cm-1": 286, "symmetry": "A", "allowed_in": "Raman and infrared", "gruneisen_parameter": 2.75, "slope_cm-1_per_GPa": 3.8, "kinetic_energy_and_motion": "O 79%, Zr 18%; stretches Zr–O"}, {"frequency_cm-1": 289, "symmetry": "A", "allowed_in": "Raman and infrared", "gruneisen_parameter": 2.54, "slope_cm-1_per_GPa": 3.5, "kinetic_energy_and_motion": "O 67%, Zr 28%"}, {"frequency_cm-1": 298, "symmetry": "A", "allowed_in": "Raman and infrared", "gruneisen_parameter": 1.99, "slope_cm-1_per_GPa": 2.8, "kinetic_energy_and_motion": "O 60%, Zr 34%"}, {"frequency_cm-1": 305, "symmetry": "A", "allowed_in": "Raman and infrared", "gruneisen_parameter": 1.38, "slope_cm-1_per_GPa": 2.0, "kinetic_energy_and_motion": "O 87%"}, {"frequency_cm-1": 316, "symmetry": "A", "allowed_in": "Raman and infrared", "gruneisen_parameter": 3.03, "slope_cm-1_per_GPa": 4.6, "kinetic_energy_and_motion": "O 75%, Zr 19%; stretches Zr–O"}, {"frequency_cm-1": 326, "symmetry": "A", "allowed_in": "Raman and infrared", "gruneisen_parameter": 2.14, "slope_cm-1_per_GPa": 3.3, "kinetic_energy_and_motion": "O 57%, Zr 39%"}, {"frequency_cm-1": 337, "symmetry": "A", "allowed_in": "Raman and infrared", "gruneisen_parameter": 1.57, "slope_cm-1_per_GPa": 2.5, "kinetic_energy_and_motion": "O 54%, Zr 43%; stretches Zr–O"}, {"frequency_cm-1": 356, "symmetry": "A", "allowed_in": "Raman and infrared", "gruneisen_parameter": 0.7, "slope_cm-1_per_GPa": 1.2, "kinetic_energy_and_motion": "O 59%, Zr 36%"}, {"frequency_cm-1": 363, "symmetry": "A", "allowed_in": "Raman and infrared", "gruneisen_parameter": 1.55, "slope_cm-1_per_GPa": 2.7, "kinetic_energy_and_motion": "O 75%, Zr 21%"}, {"frequency_cm-1": 384, "symmetry": "A", "allowed_in": "Raman and infrared", "gruneisen_parameter": 1.51, "slope_cm-1_per_GPa": 2.8, "kinetic_energy_and_motion": "O 75%, Zr 22%; stretches Zr–O"}, {"frequency_cm-1": 392, "symmetry": "A", "allowed_in": "Raman and infrared", "gruneisen_parameter": 1.12, "slope_cm-1_per_GPa": 2.1, "kinetic_energy_and_motion": "O 81%, Zr 18%; stretches Zr–O"}, {"frequency_cm-1": 398, "symmetry": "A", "allowed_in": "Raman and infrared", "gruneisen_parameter": 0.76, "slope_cm-1_per_GPa": 1.4, "kinetic_energy_and_motion": "O 96%"}, {"frequency_cm-1": 448, "symmetry": "A", "allowed_in": "Raman and infrared", "gruneisen_parameter": 1.41, "slope_cm-1_per_GPa": 3.0, "kinetic_energy_and_motion": "O 93%; stretches Zr–O"}, {"frequency_cm-1": 469, "symmetry": "A", "allowed_in": "Raman and infrared", "gruneisen_parameter": 1.44, "slope_cm-1_per_GPa": 3.2, "kinetic_energy_and_motion": "O 99%; stretches Zr–O"}, {"frequency_cm-1": 474, "symmetry": "A", "allowed_in": "Raman and infrared", "gruneisen_parameter": 0.94, "slope_cm-1_per_GPa": 2.1, "kinetic_energy_and_motion": "O 99%"}, {"frequency_cm-1": 515, "symmetry": "A", "allowed_in": "Raman and infrared", "gruneisen_parameter": 0.81, "slope_cm-1_per_GPa": 2.0, "kinetic_energy_and_motion": "O 97%"}, {"frequency_cm-1": 541, "symmetry": "A", "allowed_in": "Raman and infrared", "gruneisen_parameter": 1.26, "slope_cm-1_per_GPa": 3.2, "kinetic_energy_and_motion": "O 99%; stretches Zr–O"}, {"frequency_cm-1": 568, "symmetry": "A", "allowed_in": "Raman and infrared", "gruneisen_parameter": 1.34, "slope_cm-1_per_GPa": 3.6, "kinetic_energy_and_motion": "O 99%; stretches Zr–O"}, {"frequency_cm-1": 575, "symmetry": "A", "allowed_in": "Raman and infrared", "gruneisen_parameter": 1.48, "slope_cm-1_per_GPa": 4.1, "kinetic_energy_and_motion": "O 99%; stretches Zr–O and Hf–O"}, {"frequency_cm-1": 619, "symmetry": "A", "allowed_in": "Raman and infrared", "gruneisen_parameter": 1.01, "slope_cm-1_per_GPa": 3.0, "kinetic_energy_and_motion": "O 98%; stretches Zr–O"}, {"frequency_cm-1": 640, "symmetry": "A", "allowed_in": "Raman and infrared", "gruneisen_parameter": 1.37, "slope_cm-1_per_GPa": 4.2, "kinetic_energy_and_motion": "O 99%; stretches Zr–O"}, {"frequency_cm-1": 668, "symmetry": "A", "allowed_in": "Raman and infrared", "gruneisen_parameter": 1.39, "slope_cm-1_per_GPa": 4.4, "kinetic_energy_and_motion": "O 100%; stretches Zr–O"}, {"frequency_cm-1": 685, "symmetry": "A", "allowed_in": "Raman and infrared", "gruneisen_parameter": 1.02, "slope_cm-1_per_GPa": 3.3, "kinetic_energy_and_motion": "O 100%; stretches Zr–O"}, {"frequency_cm-1": 729, "symmetry": "A", "allowed_in": "Raman and infrared", "gruneisen_parameter": 0.92, "slope_cm-1_per_GPa": 3.2, "kinetic_energy_and_motion": "O 99%; stretches Zr–O"}], "bulk_modulus_GPa": 209, "percent_change_of_axes_for_1_percent_of_volume": {"a": 0.29, "b": 0.35, "c": 0.37}}, "ground_state": {"method": "r²SCAN", "program": "dft", "energy_above_hull_meV_per_atom": 18, "magnetic_order": "none"}, "notes_on_the_results": {"notes": ["A separate calculation of its harmonic spectrum, by frozen waves, found no imaginary mode at its own wavevectors."]}, "run_times": {"this_property": ["r²SCAN relaxation in a fixed cell, 11 runs (12 atoms, 288 k-points): from 18 s (1 step) to 44 s (5 steps) on 16 vCPUs (AMD EPYC), summing to 6.2 min.", "r²SCAN DFPT Γ-point phonons with their ground state, 3 runs (12 atoms, 72 k-points): 31 to 35 s each on 16 vCPUs (AMD EPYC), summing to 98 s.", "Together these used 2.1 vCPU-hours."]}}